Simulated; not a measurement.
{"formula": "Ca2Ni7ZnAs3", "space_group": "I-4m2", "property": "Bader charges", "method": {"name": "r²SCAN, with Bader's analysis of the density", "program": "our DFT code", "known_error": "In our tests on over 100 crystals, our DFT code's and VASP's mean charges of an element differed by 0.01 e in the median, and by about 0.3 e at most, in perchlorates, where our DFT code's match a calculation with all the electrons."}, "notes": ["Sites are numbered by element in the order of the structure's list, and are given only where an element's atoms differ by 0.05 e or more.", "A Bader charge is not an oxidation state: in a salt it's usually smaller, and in an alloy it also counts how the atoms share the space.", "Our own script averages the atoms' charges, and gives any maximum of the density on a bond between two like atoms of a non-metal or metalloid to those atoms.", "Electrons between the atoms, as in an electride, count as an atom's unless the density has a maximum there."], "caution": "The crystal's structure or ground state is in some doubt; see the notes after the results.", "structure": {"cell": {"a": 3.982, "c": 24.34}, "sites": [["Ca", "4e", 0, 0, 0.3421], ["Ni", "2a", 0, 0, 0], ["Ni", "4e", 0, 0, 0.2064], ["Ni", "4f", 0, 0.5, 0.059], ["Ni", "4f", 0, 0.5, 0.5595], ["Zn", "2b", 0, 0, 0.5], ["As", "2c", 0, 0.5, 0.25], ["As", "4e", 0, 0, 0.1119]], "relaxed_in": "r²SCAN", "starting_structure": "a calculated one, made by putting other elements into a structure from the Materials Project or the Crystallography Open Database and relaxing it with the learned potential PET-OMat"}, "values": {"mean_charges_e": {"Ca": 1.39, "Ni": -0.12, "Zn": 0.25, "As": -0.73}, "charges_of_unlike_sites_e": {"Ni1": -0.06, "Ni2": -0.22, "Ni3": -0.09, "Ni4": -0.08, "As1": -0.81, "As2": -0.69}, "mean_basin_volumes_Å3": {"Ca": 12.7, "Ni": 13.6, "Zn": 11.5, "As": 20.2}}, "ground_state": {"method": "r²SCAN", "program": "our DFT code", "energy_above_hull_meV_per_atom": 28, "magnetic_order": "ferromagnetic", "kind_of_order_is_decided_in_this_method": false}, "notes_on_the_results": {"notes": ["The remaining notes are on the crystal's structure and ground state.", "The magnetic order is undecided, since the lowest states are too close to rank with confidence. DFT often gives a metal weak moments that the real one lacks, so this one's may not be real."]}, "run_times": {"this_property": ["Our DFT code, r²SCAN single point with Bader charges (13 atoms, 484 k-points, spin-polarised): 2.1 min on 16 vCPUs (Intel Xeon)."]}}